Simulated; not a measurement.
{"formula": "NaSr2InCl6", "space_group": "R3", "property": "relaxed structure and formation energy", "method": {"name": "r²SCAN+rVV10", "program": "dft"}, "notes": ["A learned potential took the relaxation's first steps, and DFT finished it. No distortion of lower symmetry was looked for, except any that an order of spins or orbitals brings, so the crystal may be unstable against one.", "The hull is built from a list of measured and predicted phases of these elements, in the same method. Most of those were relaxed by a learned potential and then loosely by DFT, which in a few left the potential's cell as it was.", "A label such as Sr1 counts that element's sites, in the structure's order.", "The formation energy is relative to bcc Na, fcc Sr (ferromagnetic in r²SCAN+rVV10, unlike the real metal; the moments lower that metal by about 8 meV per Sr atom), fcc In and Cl₂ molecules.", "Our list of phases has no other structure of this formula, so none was compared.", "The gap of a halide in r²SCAN+rVV10 is typically 25 to 35% too narrow, by our tests."], "structure": {"cell": {"a": 7.439, "c": 19.196}, "sites": [["Na", "3a", 0, 0, 0], ["Sr", "3a", 0, 0, 0.2051], ["Sr", "3a", 0, 0, 0.6949], ["In", "3a", 0, 0, 0.4821], ["Cl", "9b", 0.0197, 0.3568, 0.2703], ["Cl", "9b", 0.0735, 0.7102, 0.7683]], "relaxed_in": "r²SCAN+rVV10", "before_relaxation": {"source": "a calculated one from the Alexandria database", "space_group": "R3", "cell": {"a": 7.519, "c": 19.873}, "sites": [["Na", "3a", 0, 0, 0], ["Sr", "3a", 0, 0, 0.202], ["Sr", "3a", 0, 0, 0.6946], ["In", "3a", 0, 0, 0.4863], ["Cl", "9b", 0.0242, 0.3519, 0.2716], ["Cl", "9b", 0.0711, 0.7093, 0.7676]]}}, "values": {"formation_energy_eV_per_atom": -2.308, "energy_above_hull_meV_per_atom": 82, "cohesive_energy_eV_per_atom": 3.86, "band_gap_eV": 3.78, "gap_is_direct": true, "least_direct_gap_eV": 3.78, "density_g_per_cm3": 2.85, "volume_Å3_per_atom": 30.67, "magnetic_order": "none", "dimensions_of_bonding": 3, "is_polar": true, "nearest_neighbours_Å": {"Na–Cl": 2.82, "Sr–Cl": 2.85, "In–Cl": 3.06}, "neighbours": {"Na": "6 Cl (3 at 2.82 and 3 at 2.88 Å) [NaCl₆ octahedron, angles 79 to 103°]", "Sr1": "6 Cl (3 at 2.87 and 3 at 2.90 Å) [SrCl₆ octahedron, angles 78 to 102°]", "Sr2": "6 Cl (3 at 2.85 and 3 at 2.91 Å) [SrCl₆ octahedron, angles 81 to 98°]", "In": "6 Cl (3 at 3.06 and 3 at 3.29 Å) [InCl₆ octahedron, angles 75 to 112°]", "Cl1": "1 Na at 2.82 Å, 2 Sr at 2.87 and 2.91 Å and 1 In at 3.29 Å", "Cl2": "2 Sr at 2.85 and 2.90 Å, 1 Na at 2.88 Å and 1 In at 3.06 Å"}, "shortest_distances_of_other_pairs_Å": {"Na–Sr": 3.94}, "lowest_mixture_of_other_formulas": [{"formula": "SrCl2", "space_group": "Pnma", "share_of_atoms": 0.6, "formation_energy_eV_per_atom": -2.932, "structure_is_by_analogy": true}, {"formula": "NaCl", "space_group": "Fm-3m", "share_of_atoms": 0.2, "formation_energy_eV_per_atom": -2.147, "structure_is_from": "the Materials Project"}, {"formula": "In7Cl9", "space_group": "Pa-3", "share_of_atoms": 0.178, "formation_energy_eV_per_atom": -1.137, "structure_is_from": "the Materials Project"}, {"formula": "In", "share_of_atoms": 0.022}], "energy_above_that_mixture_meV_per_atom": 82}, "notes_on_the_results": {"notes": ["Through its 6 Cl, Na shares a face with 1 Sr, edges with 3 Sr, and corners with 3 Sr and 6 In. Through its 6 Cl, Sr1 shares a face with 1 Na, edges with 3 In, and corners with 3 Na and 6 Sr (Sr–Cl–Sr 130 to 145°). Through its 6 Cl, Sr2 shares a face with 1 In, edges with 3 Na, and corners with 6 Sr (Sr–Cl–Sr 130 to 145°) and 3 In. Through its 6 Cl, In shares a face with 1 Sr, edges with 3 Sr, and corners with 6 Na and 3 Sr.", "The SrCl₂ in the mixture lies 9 meV per atom below a measured form, which is in space group Fm-3m (COD 1541509).", "No moments survive from a start with parallel spins.", "The band gap is direct, at the zone-boundary point k = (0, 0, 1.5). The valence bands are as high at a point near k = (0.17, 0.06, 1.5), to within 0.01 eV. Here k is in the reciprocal axes of the conventional cell."], "on_the_method": {"known_error": "On compounds with a large volume per atom in our tests, it missed measured formation enthalpies by 0.06 eV per atom and volumes by 1.7% on average. Its competing phases and elements may have used any of our builds. Put on one zero, their energies agreed within 0.13 meV per atom in nine of ten, but about one magnetic run in fifty ended in another state."}}, "run_times": {"relaxation_and_ground_state": ["The learned potential PET-MAD, first guess at the structure, which DFT may not use (10 atoms): 13 s on 4 vCPUs (AMD EPYC).", "r²SCAN+rVV10 single point (10 atoms, 3×3×3 k-mesh, spin-polarised): 8 s on 4 vCPUs (Intel Xeon).", "r²SCAN+rVV10 relaxation (10 atoms, 3×3×3 k-mesh, 8 steps): 19 s on 4 vCPUs (Intel Xeon).", "r²SCAN+rVV10 relaxation (10 atoms, 5×5×5 k-mesh, 2 steps): 9 s on 16 vCPUs (Intel Xeon).", "r²SCAN+rVV10 single point with band energies, 2 runs (10 atoms, 3×3×3 k-mesh): 8 s (bands at 4 k-points) and 19 s (bands at 42 k-points) on 4 vCPUs (Intel Xeon).", "Together these used 6.9 vCPU-minutes."]}}